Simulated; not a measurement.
{"molecule": "HfF2Cl", "what": "How chlorodifluorohafnium ionises, takes up an electron and breaks into ions, in the gas", "formula": "ClF2Hf", "about": "Each species is calculated as one molecule in vacuum, in its lowest form found. Molecules are chosen to fill series, and some have never been made.", "series": ["The ions of MF2Cl, in the gas", "The ions of HfClX2, in the gas", "The ions of HfF2X, in the gas", "The ions of HfFₙCl, in the gas", "The ions of HfF₃₋ₙClₙ, in the gas", "The ions of HfF2Clₙ, in the gas", "Ions by the loss of F from MF2Cl, in the gas", "Ions by the loss of X from HfClX2, in the gas", "Ions by the loss of F from HfF2X, in the gas", "Ions by the loss of F from HfFₙCl, in the gas", "Ions by the loss of F from HfF₃₋ₙClₙ, in the gas", "Ions by the loss of F from HfF2Clₙ, in the gas", "Ions by the loss of Cl from MF2Cl, in the gas", "Ions by the loss of Cl from HfClX2, in the gas", "Ions by the loss of X from HfF2X, in the gas", "Ions by the loss of Cl from HfFₙCl, in the gas", "Ions by the loss of Cl from HfF₃₋ₙClₙ, in the gas"], "method": {"program": "PySCF 2.15.1, with density fitting. Our own code converges most of its orbitals, by direct minimisation, moves the atoms, and does some of its sums in a faster order.", "structures": "Relaxed in ωB97X-D3(BJ) and def2-TZVP (def2-SVP on C and H past 12 atoms), with core potentials beyond Kr, and with diffuse s and p functions for an anion. Differences of its forces gave the harmonic vibrations. Hirshfeld's charges and spins rest on spherical, spin-restricted Hartree–Fock atoms in their ground configurations, with fractional fillings.", "search": "A neutral's shapes, conformers and spins were searched with the learned potential OrbMol-v2, and then with DFT. Each ion was relaxed in its likely spins, first in def2-SVP, from the neutral's structure, from forms that the potential proposed and, with up to 8 atoms, from stretched and bent ones. It's the lowest form that any start reached, even if its bonds changed. Other isomers weren't searched for, and may lie lower.", "energies": "Differences of single points on those structures, with all electrons and scalar relativity (X2C), in x2c-TZVPPall with diffuse s, p and d functions (on H, x2c-TZVPall with a diffuse s). Each electronic state is the lowest found in ωB97X-D3(BJ), and the other methods start from it. Open shells are unrestricted, and so is a singlet where that was found to lower it. The main method is ωB97M-V, whose VV10 term is added after convergence, and B2GP-PLYP is a double hybrid. Each species has the spin that is lowest in ωB97M-V, unless all three other functionals put another lower. PBE0, and r²SCAN more so, tend to spread a hole or an extra electron too widely, which makes such ions too stable. An anion counts only if it holds its electron, in ωB97M-V and at its own structure, since the energy of one that doesn't depends on the basis.", "CCSD(T)": "On BHandHLYP's determinant of the same state, in x2c-QZVPPall with diffuse s to f functions (on H, x2c-TZVPPall with diffuse s and p). The empty orbitals are cut to the natural ones with fillings over about 10⁻⁴, and MP2 adds the rest. The valence is correlated, with the outer core of groups 1 to 12 and the filled d shell of groups 13 and 14. It isn't extrapolated to a complete basis.", "shared_terms": "Every method's value includes the same spin–orbit shift, from two-component X2C with Boettger's screening, in a split-valence basis, with 30% exact and 70% non-collinear Slater exchange, whose spin part is scaled where a transition metal's spin would otherwise change. In tests that scaling itself lowered a state by up to 0.14 eV (2% of an ionisation energy), and which states had it isn't recorded. The shift can also miss much of a degenerate level's lowering, which matters most in small radicals of heavy metals. Adiabatic values and thresholds are for 0 K, with the same unscaled zero-point energies. Vertical ones have none. An affinity is positive where the anion lies below the neutral.", "neutrals_whose_search_was_refined_in_PBE0-D3(BJ)_in_dft": ["HfF2Cl", "HfF2"]}, "checks_against_measurements": ["On 24 measured vertical ionisation energies of transition metals' compounds (d⁰ and d¹⁰ halides and oxides, metallocenes and two carbonyls), ωB97M-V is off by a mean of 0.22 eV (2.3%), which passes the limit of 5% that was set beforehand, as do its trends. It had no case like this one, so this counts as unchecked.", "On 23 measured adiabatic ionisation energies of transition metals' compounds (small oxides, carbonyls, Cp compounds and three monofluorides), ωB97M-V is off by a mean of 0.22 eV (2.9%), which passes the limit of 5% that was set beforehand, as do its trends. It had no case like this one, so this counts as unchecked.", "On 36 measured adiabatic electron affinities of transition metals' compounds (mostly oxides and carbonyls, with only two halides), ωB97M-V is off by a mean of 0.20 eV (9.8%), which passes the limit of 12% that was set beforehand, as do its trends. It had no case like this one, so this counts as unchecked.", "On 14 measured vertical detachment energies (two thirds of them of metal halides' closed-shell anions), ωB97M-V is off by a mean of 0.13 eV (2.7%), but that is too few to judge. It gave no value for 1 more. Its mean signed error is -2.0%, and its largest is 0.22 eV. Its differences between related molecules are 17% off, and 5 of the 5 that are clearly not zero have the right sign. The other methods' mean errors are PBE0-D3(BJ) 11.1% on 14, r²SCAN-D4 15.0% on 14, B2GP-PLYP-D3(BJ) 5.4% on 14, CCSD(T) 1.2% on 14.", "On 16 measured thresholds of dissociative ionisation (of halomethanes, three hydrides and three carbonyls), ωB97M-V is off by a mean of 0.25 eV (2.1%), which passes the limit of 3% that was set beforehand, as do its trends. It had no case like this one, so this counts as unchecked.", "Vertical affinities and the other thresholds have no check of their own."], "check_of_the_search": "120 of these molecules, of up to 25 atoms, were drawn at random and calculated again from other starts, with twice the search. Of 63 main-group ones, 59 kept their ionisation energies and adiabatic affinity within 0.05 eV (about 0.5% of an ionisation energy), and in 1 a value changed by over 0.2 eV or only one search found the ion. Of 57 with a transition metal, 54 kept their ionisation energies and adiabatic affinity within 0.05 eV (about 0.5% of an ionisation energy), and in none a value changed by over 0.2 eV or only one search found the ion.", "check_in_a_second_code": "Psi4 1.11 repeated ωB97M-V's single points for 56 small molecules drawn at random, from its own first guess and with no search for the electronic state. Of 99 adiabatic ionisation energies and affinities, 88 agree within 0.02 eV (about 0.2% of an ionisation energy, or 1% of an affinity), and 9 differ by over 0.1 eV. In 8 of those Psi4's total energies are the higher, as they would be if it stopped in a higher state. The median difference is 0.3 meV. ", "doubts": ["Some of these results are doubtful; see the notes after them."], "ionisation": {"vertical_ionisation_energy": {"eV": {"ωB97M-V": 8.23, "PBE0-D3(BJ)": 8.32, "r²SCAN-D4": 8.36, "B2GP-PLYP-D3(BJ)": 8.25, "CCSD(T)": 8.22}, "agreement": "They agree on its sign, and span 0.14 eV (2% of ωB97M-V's).", "of_which_eV": {"spin–orbit": 0.01}}, "adiabatic_ionisation_energy": {"eV": {"ωB97M-V": 7.93, "PBE0-D3(BJ)": 7.95, "r²SCAN-D4": 7.96, "B2GP-PLYP-D3(BJ)": 7.96, "CCSD(T)": 7.96}, "agreement": "They agree on its sign, and span 0.03 eV (0% of ωB97M-V's).", "of_which_eV": {"zero-point": 0.02, "spin–orbit": -0.03}}, "the_ion's_relaxation_from_the_neutral's_structure_in_ωB97M-V_eV": -0.29, "the_orbital_that_is_emptied_in_ωB97M-V": {"percent_on": {"Hf 5d": 54, "Hf 6s": 39, "beyond the free atoms' filled and partly filled shells": 7}, "rms_radius_Å": 1.6, "without_that_electron_it_is_a": "singlet"}}, "attachment": {"vertical_electron_affinity": {"eV": {"ωB97M-V": 1.26, "PBE0-D3(BJ)": 1.17, "r²SCAN-D4": 1.07, "B2GP-PLYP-D3(BJ)": 1.26, "CCSD(T)": 1.34}, "agreement": "They agree on its sign, and span 0.27 eV (21% of ωB97M-V's).", "of_which_eV": {"spin–orbit": 0.01}}, "adiabatic_electron_affinity": {"eV": {"ωB97M-V": 1.29, "PBE0-D3(BJ)": 1.17, "r²SCAN-D4": 1.06, "B2GP-PLYP-D3(BJ)": 1.28, "CCSD(T)": 1.38}, "agreement": "They agree on its sign, and span 0.32 eV (25% of ωB97M-V's).", "of_which_eV": {"zero-point": 0.02, "spin–orbit": 0.0}}, "anion's_vertical_detachment_energy": {"eV": {"ωB97M-V": 1.39, "PBE0-D3(BJ)": 1.29, "r²SCAN-D4": 1.19, "B2GP-PLYP-D3(BJ)": 1.38, "CCSD(T)": 1.47}, "agreement": "They agree on its sign, and span 0.28 eV (20% of ωB97M-V's).", "of_which_eV": {"spin–orbit": 0.01}}, "the_ion's_relaxation_from_the_neutral's_structure_in_ωB97M-V_eV": -0.02, "the_extra_electron's_orbital_in_the_relaxed_anion_in_ωB97M-V": {"percent_on": {"Hf 6s": 53, "Hf 5d": 41, "beyond the free atoms' filled and partly filled shells": 6}, "rms_radius_Å": 2.1, "without_that_electron_it_is_a": "doublet"}}, "breaking": {"a_threshold_is": "The least energy that an electron has to bring, for two parts at rest in their lowest forms. An ion can appear later than that, since no barrier or rate of breaking is calculated, and attachment happens only at the molecule's resonances, which aren't calculated either. A negative threshold means that the step gives out energy. To break a bond into neutrals or an ion pair, an electron usually has to excite the molecule first, which can take several eV more than the energy given. Only the breaks that are listed were calculated, and another, such as one within a ligand or the loss of H2 or HX, may need less.", "breaks": [{"parts": [{"species": "HfFCl", "name": "chlorofluorohafnium", "spins": {"HfFCl": "singlet", "HfFCl⁺": "doublet", "HfFCl⁻": "doublet"}, "in_ωB97M-V_eV": {"adiabatic ionisation energy": 7.66, "adiabatic electron affinity": 1.11}}, {"species": "F", "name": "fluorine atom", "spins": {"F": "doublet", "F⁺": "triplet", "F⁻": "singlet"}, "in_ωB97M-V_eV": {"adiabatic ionisation energy": 17.43, "adiabatic electron affinity": 3.34}}], "thresholds": [{"bond dissociation energy at 0 K": "HfF2Cl → HfFCl + F", "eV": {"ωB97M-V": 6.68, "PBE0-D3(BJ)": 6.77, "r²SCAN-D4": 7.02, "B2GP-PLYP-D3(BJ)": 6.79, "CCSD(T)": 6.74}, "agreement": "They agree on its sign, and span 0.34 eV (5% of ωB97M-V's).", "of_which_eV": {"zero-point": -0.06, "spin–orbit": -0.04}}, {"dissociative ionisation": "e⁻ + HfF2Cl → HfFCl⁺ + F + 2 e⁻", "eV": {"ωB97M-V": 14.33, "PBE0-D3(BJ)": 14.22, "r²SCAN-D4": 14.4, "B2GP-PLYP-D3(BJ)": 14.33, "CCSD(T)": 14.39}, "agreement": "They agree on its sign, and span 0.18 eV (1% of ωB97M-V's).", "of_which_eV": {"zero-point": -0.04, "spin–orbit": 0.0}, "dissociation_energy_of_HfF2Cl⁺_into_these_in_ωB97M-V_eV": 6.41}, {"dissociative ionisation": "e⁻ + HfF2Cl → HfFCl + F⁺ + 2 e⁻", "eV": {"ωB97M-V": 24.11, "PBE0-D3(BJ)": 24.2, "r²SCAN-D4": 24.55, "B2GP-PLYP-D3(BJ)": 24.16, "CCSD(T)": 24.06}, "agreement": "They agree on its sign, and span 0.49 eV (2% of ωB97M-V's).", "of_which_eV": {"zero-point": -0.06, "spin–orbit": -0.04}, "dissociation_energy_of_HfF2Cl⁺_into_these_in_ωB97M-V_eV": 16.18}, {"dissociative attachment": "e⁻ + HfF2Cl → HfFCl⁻ + F", "eV": {"ωB97M-V": 5.57, "PBE0-D3(BJ)": 5.64, "r²SCAN-D4": 5.93, "B2GP-PLYP-D3(BJ)": 5.64, "CCSD(T)": 5.57}, "agreement": "They agree on its sign, and span 0.36 eV (6% of ωB97M-V's).", "of_which_eV": {"zero-point": -0.07, "spin–orbit": -0.07}, "dissociation_energy_of_HfF2Cl⁻_into_these_in_ωB97M-V_eV": 6.86}, {"dissociative attachment": "e⁻ + HfF2Cl → HfFCl + F⁻", "eV": {"ωB97M-V": 3.34, "PBE0-D3(BJ)": 3.55, "r²SCAN-D4": 3.74, "B2GP-PLYP-D3(BJ)": 3.44, "CCSD(T)": 3.39}, "agreement": "They agree on its sign, and span 0.40 eV (12% of ωB97M-V's).", "of_which_eV": {"zero-point": -0.06, "spin–orbit": -0.04}, "dissociation_energy_of_HfF2Cl⁻_into_these_in_ωB97M-V_eV": 4.63}, {"ion pair": "e⁻ + HfF2Cl → HfFCl⁺ + F⁻ + e⁻", "eV": {"ωB97M-V": 11.0, "PBE0-D3(BJ)": 11.0, "r²SCAN-D4": 11.11, "B2GP-PLYP-D3(BJ)": 10.98, "CCSD(T)": 11.04}, "agreement": "They agree on its sign, and span 0.13 eV (1% of ωB97M-V's).", "of_which_eV": {"zero-point": -0.04, "spin–orbit": 0.0}}]}, {"parts": [{"species": "HfF2", "name": "hafnium difluoride", "spins": {"HfF2": "singlet", "HfF2⁺": "doublet", "HfF2⁻": "doublet"}, "in_ωB97M-V_eV": {"adiabatic ionisation energy": 7.78, "adiabatic electron affinity": 0.79}}, {"species": "Cl", "name": "chlorine atom", "spins": {"Cl": "doublet", "Cl⁺": "triplet", "Cl⁻": "singlet"}, "in_ωB97M-V_eV": {"adiabatic ionisation energy": 12.99, "adiabatic electron affinity": 3.59}}], "thresholds": [{"bond dissociation energy at 0 K": "HfF2Cl → HfF2 + Cl", "eV": {"ωB97M-V": 4.99, "PBE0-D3(BJ)": 5.24, "r²SCAN-D4": 5.37, "B2GP-PLYP-D3(BJ)": 5.1, "CCSD(T)": 4.91}, "agreement": "They agree on its sign, and span 0.46 eV (9% of ωB97M-V's).", "of_which_eV": {"zero-point": -0.04, "spin–orbit": -0.08}}, {"dissociative ionisation": "e⁻ + HfF2Cl → HfF2⁺ + Cl + 2 e⁻", "eV": {"ωB97M-V": 12.77, "PBE0-D3(BJ)": 12.76, "r²SCAN-D4": 12.85, "B2GP-PLYP-D3(BJ)": 12.78, "CCSD(T)": 12.77}, "agreement": "They agree on its sign, and span 0.09 eV (1% of ωB97M-V's).", "of_which_eV": {"zero-point": -0.02, "spin–orbit": -0.05}, "dissociation_energy_of_HfF2Cl⁺_into_these_in_ωB97M-V_eV": 4.84}, {"dissociative ionisation": "e⁻ + HfF2Cl → HfF2 + Cl⁺ + 2 e⁻", "eV": {"ωB97M-V": 17.98, "PBE0-D3(BJ)": 18.21, "r²SCAN-D4": 18.4, "B2GP-PLYP-D3(BJ)": 17.98, "CCSD(T)": 17.81}, "agreement": "They agree on its sign, and span 0.59 eV (3% of ωB97M-V's).", "of_which_eV": {"zero-point": -0.04, "spin–orbit": -0.05}, "dissociation_energy_of_HfF2Cl⁺_into_these_in_ωB97M-V_eV": 10.05}, {"dissociative attachment": "e⁻ + HfF2Cl → HfF2⁻ + Cl", "eV": {"ωB97M-V": 4.2, "PBE0-D3(BJ)": 4.32, "r²SCAN-D4": 4.52, "B2GP-PLYP-D3(BJ)": 4.27, "CCSD(T)": 4.14}, "agreement": "They agree on its sign, and span 0.38 eV (9% of ωB97M-V's).", "of_which_eV": {"zero-point": -0.06, "spin–orbit": -0.11}, "dissociation_energy_of_HfF2Cl⁻_into_these_in_ωB97M-V_eV": 5.49}, {"dissociative attachment": "e⁻ + HfF2Cl → HfF2 + Cl⁻", "eV": {"ωB97M-V": 1.41, "PBE0-D3(BJ)": 1.72, "r²SCAN-D4": 1.8, "B2GP-PLYP-D3(BJ)": 1.59, "CCSD(T)": 1.38}, "agreement": "They agree on its sign, and span 0.42 eV (30% of ωB97M-V's).", "of_which_eV": {"zero-point": -0.04, "spin–orbit": -0.04}, "dissociation_energy_of_HfF2Cl⁻_into_these_in_ωB97M-V_eV": 2.7}, {"ion pair": "e⁻ + HfF2Cl → HfF2⁺ + Cl⁻ + e⁻", "eV": {"ωB97M-V": 9.18, "PBE0-D3(BJ)": 9.24, "r²SCAN-D4": 9.28, "B2GP-PLYP-D3(BJ)": 9.27, "CCSD(T)": 9.24}, "agreement": "They agree on its sign, and span 0.10 eV (1% of ωB97M-V's).", "of_which_eV": {"zero-point": -0.02, "spin–orbit": -0.01}}]}], "notes": ["In ωB97M-V the lowest dissociative ionisation here is e⁻ + HfF2Cl → HfF2⁺ + Cl + 2 e⁻, at 12.77 eV. It's the lowest in the other methods too.", "In ωB97M-V the lowest dissociative attachment here is e⁻ + HfF2Cl → HfF2 + Cl⁻, at 1.41 eV. It's the lowest in the other methods too."]}, "structures": [{"species": "HfF2Cl", "spin": "doublet", "⟨S²⟩_in_ωB97M-V": 0.75, "in_ωB97X-D3(BJ)": {"parts": [{"part": "Hf", "count": 1, "Hirshfeld_charge_e": 0.76, "Hirshfeld_spin": 0.96}, {"part": "F", "count": 2, "distances_Å": {"Hf–F": 1.904}, "Hirshfeld_charge_e": -0.27, "Hirshfeld_spin": 0.01}, {"part": "Cl", "count": 1, "distances_Å": {"Hf–Cl": 2.343}, "Hirshfeld_charge_e": -0.21, "Hirshfeld_spin": 0.02}], "angles_degrees": {"Cl–Hf–F": [121], "F–Hf–F": [118]}, "zero_point_energy_eV": 0.123, "harmonic_wavenumbers_cm⁻¹": "55 106 147 386 642 648", "atoms_Å": "Hf 0.000 0.000 0.000; F 0.881 -1.109 -1.272; F 0.036 1.883 -0.277; Cl -1.097 -0.927 1.851"}}, {"species": "HfF2Cl⁺", "spin": "singlet", "starts_relaxed": {"by the learned potential": 24, "by DFT": 8}, "in_ωB97X-D3(BJ)": {"parts": [{"part": "Hf", "count": 1, "Hirshfeld_charge_e": 1.38}, {"part": "F", "count": 2, "distances_Å": {"Hf–F": 1.847}, "Hirshfeld_charge_e": -0.18}, {"part": "Cl", "count": 1, "distances_Å": {"Hf–Cl": 2.256}, "Hirshfeld_charge_e": -0.02}], "angles_degrees": {"Cl–Hf–F": [111], "F–Hf–F": [110]}, "zero_point_energy_eV": 0.145, "harmonic_wavenumbers_cm⁻¹": "107 140 175 457 724 740", "atoms_Å": "Hf 0.000 0.000 0.000; F -0.186 -0.922 -1.589; F -0.371 1.792 -0.254; Cl -1.345 -0.876 1.586"}}, {"species": "HfF2Cl⁻", "spin": "singlet", "spins_relaxed": ["singlet", "triplet"], "starts_relaxed": {"by the learned potential": 40, "by DFT": 10}, "in_ωB97X-D3(BJ)": {"parts": [{"part": "Hf", "count": 1, "Hirshfeld_charge_e": 0.03}, {"part": "F", "count": 2, "distances_Å": {"Hf–F": 1.935}, "Hirshfeld_charge_e": -0.33}, {"part": "Cl", "count": 1, "distances_Å": {"Hf–Cl": 2.413}, "Hirshfeld_charge_e": -0.36}], "angles_degrees": {"Cl–Hf–F": [123], "F–Hf–F": [114]}, "zero_point_energy_eV": 0.108, "harmonic_wavenumbers_cm⁻¹": "65 87 113 316 576 584", "atoms_Å": "Hf 0.000 0.000 0.000; F 1.037 -0.980 -1.307; F -0.045 1.909 -0.317; Cl -1.136 -1.066 1.843"}}], "notes_on_the_results": {"doubts": ["In the reference determinant of CCSD(T), HfFCl is a mixture of spins (⟨S²⟩ is 0.48, against 0.00 for a pure singlet), which makes CCSD(T) less sure."]}, "run_times": ["ωB97X-D3(BJ) relaxations of a neutral species, with its vibrations, and its single points in four functionals and with spin–orbit coupling, and its ions at that structure, its Hartree–Fock orbitals and its dipole in small fields, in PySCF, 5 runs (1 to 4 atoms): 14 to 594 s each on 4 vCPUs (AMD EPYC).", "CCSD(T) in a quadruple-zeta basis, in PySCF, 6 runs (4 atoms): 70 to 240 s each on 16 vCPUs (AMD EPYC, Intel Xeon).", "search over the ions' shapes, conformers and spins, with the learned potential OrbMol-v2, 3 runs (3 to 4 atoms): 18 to 31 s each on 4 vCPUs (AMD EPYC, Intel Xeon).", "ωB97X-D3(BJ) relaxations of a cation, with its vibrations, and its single points in four functionals and with spin–orbit coupling, in PySCF, 5 runs (1 to 4 atoms): 10 to 258 s each on 4 vCPUs (AMD EPYC, Intel Xeon).", "ωB97X-D3(BJ) relaxations of an anion, with its vibrations, and its single points in four functionals and with spin–orbit coupling, in PySCF, 5 runs (1 to 4 atoms): 13 to 452 s each on 4 vCPUs (AMD EPYC).", "search over shapes, conformers and spins, with the learned potential OrbMol-v2 (3 atoms): 12 s on 4 vCPUs (AMD EPYC).", "CCSD(T) in a quadruple-zeta basis, in PySCF, 6 runs (3 atoms): 131 to 778 s each on 8 vCPUs (AMD EPYC, Intel Xeon).", "CCSD(T) in a quadruple-zeta basis, in PySCF, 6 runs (1 atoms): 6 to 10 s each on 4 vCPUs (AMD EPYC)."]}